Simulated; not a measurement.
{"material": "amorphous Hf₀.₆B₀.₄O₁.₈ on InGaAs₂", "family": "amorphous insulators on silicon, germanium and other cubic channels", "design": {"channel": "InGaAs2", "host": "Hf", "guest": "B", "share": 0.4, "nitrogen": 0}, "what": "one periodic stack of amorphous Hf₀.₆B₀.₄O₁.₈ and InGaAs₂(001), with two interfaces", "formula": "Ga24Hf33In24As40B22O111", "method": "A stack is periodic, with two abrupt interfaces on InGaAs₂(001), and has no native oxide, interlayer, hydrogen or fixed charge. Both of the channel's faces end in Ga and In. The insulator has just enough extra anions to take the electrons of the faces' cut bonds. The channel is an unstrained, ordered cell of eight atoms, and not a random alloy. The insulator was melted and quenched between the faces by the learned potential PET-MAD, with every mass set to 25 u, under restraints that keep the channel whole, its back bonds free of anions, the anions apart and the film unpolarised. Then r²SCAN relaxed it for up to about eight steps at one k-point, with the channel's inner planes held, and lined up the two sides by the potentials at their atoms. The insulator's edges are medians over 6 cells of the glass alone, which PET-MAD quenched and r²SCAN relaxed. They are from PBE0 with 1/ε∞ of exact exchange, in one snapshot of PET-MAD's zero-point and 300 K vibrations. The channel's edges are HSE06's at r²SCAN's lattice, with the valence edge raised as spin–orbit coupling raises r²SCAN's. The code is our DFT code, but for the channel's lattice and spin–orbit shift and the glass's ε∞, which are VASP's.", "check_against_measurements": {"summary": "This method failed its check, against internal photoemission from one group on 12 channels and photoemission from seven groups on silicon. Between channels, a change in the insulator's conduction edge over the channel's valence edge was 0.68 eV off (root mean square), where 0.5 was allowed and predicting no change gives 0.70. A change of insulator was 0.69 eV off for electrons, against 0.64, and 0.87 for holes, against 0.92. Without silica, both were about twice as far off as predicting no change. Against internal photoemission, the conduction edges of insulators other than silica lay 0.5 eV too low on silicon, on average, and 0.5 eV too high on germanium. Barriers for holes were 0.7 eV too high on average, and Al₂O₃'s and HfO₂'s on silicon 0.9 to 2.3 eV too high. Nine of the alloy channels weren't compared, SiGe among them. The channel's gap, which the barrier for electrons subtracts, is unchecked, as are the density, the permittivity and the bonds.", "properties": {}}, "caveats": ["The potential feels no long-range field, and it sets where the ions near the interface end up, and so the interface's dipole. Melting eight pairs again in r²SCAN moved their mean barriers by up to 0.7 eV, and the standard errors leave that out.", "A stack has a gap if r²SCAN gives it over 0.3 eV at its one k-point. The others are averaged in, and the mean is unsound if they are the majority.", "By our own rule, a cell is partly crystallised if its cations' strongest Bragg peak is over half a perfect crystal's. Glassy ones have 0.15 to 0.4 of it, and some lie between.", "The hybrid's gaps of these glasses can miss those of real films by about 2 eV either way. Silica's is 9.9 eV against a measured 8.9 (Afanas'ev and Stesmans, 2000)."], "against_photoemission": "This very pair wasn't compared. In the check's HfO₂ on InGaAs₂, the insulator's conduction edge over the channel's valence edge is within 0.1 eV of one group's measured value, and the barrier for holes is 0.55 eV above what follows from that group's gap of the insulator. This design may miss by another amount.", "this_stack": {"electron_barrier_ev": 3.024, "hole_barrier_ev": 3.467, "r2scan_gap_at_one_k_point_ev": 1.165}, "mean_of_all_stacks": {"electron_barrier_ev": 3.467, "hole_barrier_ev": 3.024, "percent_with_a_gap": 100.0}, "partly_crystallised": false, "strongest_bragg_peak_of_the_cations": 0.21, "mean_atom_of_the_channel_faces": {"bonds_to_insulator_anions": 2.25, "bonds_to_insulator_cations": 0.125, "bonds_along_the_face": 0.0, "share_with_under_four_bonds": 0.062}, "largest_force_left_ev_angstrom": 0.148, "quench_ps": 13.8, "structure_from_learned_potential": {"lattice_angstrom": [[11.782, 0.0, 0.0], [0.0, 11.782, 0.0], [0.0, 0.0, 33.149]], "sites_fractional": [["Ga", 0.0063, 0.9763, 0.4423], ["In", 0.2869, 0.2882, 0.4366], ["Ga", 0.9724, 0.4796, 0.4505], ["In", 0.284, 0.7487, 0.4327], ["Ga", 0.4587, 0.9946, 0.4438], ["In", 0.8142, 0.1928, 0.4716], ["Ga", 0.5291, 0.4678, 0.4404], ["In", 0.7815, 0.7936, 0.4524], ["As", 0.1123, 0.3873, 0.4018], ["As", 0.3825, 0.1307, 0.395], ["As", 0.1172, 0.8559, 0.3963], ["As", 0.4098, 0.6076, 0.3974], ["As", 0.6426, 0.3394, 0.4021], ["As", 0.8947, 0.1163, 0.403], ["As", 0.611, 0.8798, 0.4065], ["As", 0.8777, 0.6307, 0.406], ["Ga", 0.003, 0.2537, 0.3572], ["In", 0.2443, 0.998, 0.3548], ["Ga", 0.9932, 0.7393, 0.3553], ["In", 0.2505, 0.5038, 0.3551], ["Ga", 0.509, 0.2544, 0.3546], ["In", 0.746, 0.9999, 0.358], ["Ga", 0.5085, 0.7526, 0.356], ["In", 0.7461, 0.4965, 0.3589], ["As", 0.1151, 0.125, 0.311], ["As", 0.385, 0.375, 0.311], ["As", 0.1151, 0.625, 0.311], ["As", 0.385, 0.875, 0.311], ["As", 0.6151, 0.125, 0.311], ["As", 0.885, 0.375, 0.311], ["As", 0.6151, 0.625, 0.311], ["As", 0.885, 0.875, 0.311], ["Ga", 0.0, 0.0, 0.2666], ["In", 0.25, 0.25, 0.2666], ["Ga", 0.0, 0.5, 0.2666], ["In", 0.25, 0.75, 0.2666], ["Ga", 0.5, 0.0, 0.2666], ["In", 0.75, 0.25, 0.2666], ["Ga", 0.5, 0.5, 0.2666], ["In", 0.75, 0.75, 0.2666], ["As", 0.1151, 0.375, 0.2221], ["As", 0.385, 0.125, 0.2221], ["As", 0.1151, 0.875, 0.2221], ["As", 0.385, 0.625, 0.2221], ["As", 0.6151, 0.375, 0.2221], ["As", 0.885, 0.125, 0.2221], ["As", 0.6151, 0.875, 0.2221], ["As", 0.885, 0.625, 0.2221], ["Ga", 0.0, 0.25, 0.1777], ["In", 0.25, 0.0, 0.1777], ["Ga", 0.0, 0.75, 0.1777], ["In", 0.25, 0.5, 0.1777], ["Ga", 0.5, 0.25, 0.1777], ["In", 0.75, 0.0, 0.1777], ["Ga", 0.5, 0.75, 0.1777], ["In", 0.75, 0.5, 0.1777], ["As", 0.1151, 0.125, 0.1333], ["As", 0.385, 0.375, 0.1333], ["As", 0.1151, 0.625, 0.1333], ["As", 0.385, 0.875, 0.1333], ["As", 0.6151, 0.125, 0.1333], ["As", 0.885, 0.375, 0.1333], ["As", 0.6151, 0.625, 0.1333], ["As", 0.885, 0.875, 0.1333], ["Ga", 0.9886, 0.0161, 0.0873], ["In", 0.2377, 0.2572, 0.089], ["Ga", 0.9913, 0.5064, 0.0892], ["In", 0.2494, 0.7464, 0.0901], ["Ga", 0.4989, 0.0031, 0.0909], ["In", 0.7521, 0.2541, 0.0863], ["Ga", 0.5006, 0.4998, 0.091], ["In", 0.7454, 0.7572, 0.09], ["As", 0.1145, 0.394, 0.045], ["As", 0.3764, 0.1253, 0.0463], ["As", 0.1105, 0.88, 0.048], ["As", 0.3789, 0.6115, 0.0487], ["As", 0.6193, 0.3942, 0.0429], ["As", 0.8929, 0.1497, 0.0379], ["As", 0.6227, 0.8965, 0.0458], ["As", 0.8623, 0.6233, 0.0447], ["Ga", 0.0024, 0.331, 0.986], ["In", 0.2887, 0.9491, 0.0091], ["Ga", 0.9727, 0.7658, 0.0112], ["In", 0.2665, 0.478, 0.9921], ["Ga", 0.4993, 0.2556, 0.0095], ["In", 0.7371, 0.0445, 0.997], ["Ga", 0.5011, 0.7524, 0.0174], ["In", 0.6986, 0.5574, 0.9898], ["Hf", 0.9093, 0.9893, 0.5389], ["O", 0.2294, 0.0624, 0.6181], ["Hf", 0.0068, 0.5742, 0.8536], ["O", 0.9907, 0.2605, 0.8594], ["O", 0.8473, 0.0748, 0.6652], ["O", 0.0297, 0.6748, 0.8975], ["O", 0.5601, 0.8043, 0.7515], ["O", 0.8833, 0.4286, 0.9718], ["Hf", 0.1251, 0.1558, 0.5188], ["Hf", 0.6375, 0.6214, 0.5297], ["O", 0.8277, 0.7023, 0.6675], ["B", 0.9945, 0.2813, 0.8184], ["Hf", 0.4626, 0.1458, 0.6989], ["Hf", 0.1002, 0.3362, 0.9038], ["Hf", 0.8872, 0.4085, 0.5309], ["O", 0.4944, 0.0746, 0.4885], ["O", 0.3162, 0.8145, 0.9002], ["Hf", 0.4974, 0.657, 0.7266], ["B", 0.0417, 0.7417, 0.5536], ["Hf", 0.0661, 0.7928, 0.7863], ["O", 0.5639, 0.0171, 0.7217], ["O", 0.8939, 0.9225, 0.4777], ["Hf", 0.6385, 0.7254, 0.8577], ["O", 0.3207, 0.6804, 0.8117], ["O", 0.8287, 0.1178, 0.5782], ["O", 0.7334, 0.5018, 0.6659], ["O", 0.0131, 0.9096, 0.7474], ["O", 0.7208, 0.3215, 0.862], ["B", 0.4769, 0.366, 0.9375], ["O", 0.2719, 0.4921, 0.7942], ["O", 0.4043, 0.081, 0.5779], ["O", 0.8905, 0.6929, 0.7572], ["Hf", 0.8448, 0.5626, 0.7087], ["B", 0.1603, 0.0382, 0.5842], ["O", 0.3707, 0.945, 0.8108], ["Hf", 0.6992, 0.0181, 0.8864], ["O", 0.304, 0.4566, 0.6652], ["O", 0.8302, 0.8729, 0.5703], ["O", 0.4733, 0.6928, 0.5344], ["O", 0.1436, 0.255, 0.5687], ["O", 0.4163, 0.3823, 0.4687], ["B", 0.003, 0.742, 0.9296], ["O", 0.4163, 0.3514, 0.9729], ["O", 0.9333, 0.8359, 0.9227], ["O", 0.2373, 0.0825, 0.7883], ["Hf", 0.2878, 0.6398, 0.5425], ["O", 0.8938, 0.2829, 0.7975], ["Hf", 0.1459, 0.136, 0.6783], ["Hf", 0.2157, 0.8872, 0.5081], ["Hf", 0.7316, 0.7994, 0.7521], ["O", 0.5282, 0.5509, 0.7756], ["O", 0.8672, 0.869, 0.9906], ["O", 0.5139, 0.3151, 0.7184], ["B", 0.7425, 0.1567, 0.5499], ["Hf", 0.448, 0.3963, 0.7673], ["Hf", 0.2414, 0.3496, 0.8271], ["O", 0.1273, 0.6321, 0.8073], ["O", 0.9599, 0.334, 0.5822], ["Hf", 0.8714, 0.2043, 0.6296], ["O", 0.7405, 0.0699, 0.518], ["Hf", 0.4311, 0.5046, 0.628], ["Hf", 0.6583, 0.3364, 0.6701], ["Hf", 0.733, 0.0587, 0.7086], ["O", 0.4258, 0.1085, 0.7622], ["O", 0.7677, 0.1754, 0.7509], ["O", 0.6129, 0.0855, 0.8237], ["O", 0.2172, 0.0257, 0.5478], ["O", 0.2095, 0.2565, 0.4881], ["O", 0.7397, 0.4789, 0.546], ["O", 0.9743, 0.4622, 0.7152], ["Hf", 0.3797, 0.7994, 0.8466], ["Hf", 0.4039, 0.7076, 0.9366], ["Hf", 0.6266, 0.3554, 0.5704], ["O", 0.4869, 0.693, 0.8821], ["O", 0.5647, 0.0723, 0.9138], ["O", 0.7959, 0.98, 0.9393], ["Hf", 0.8461, 0.2526, 0.896], ["O", 0.3384, 0.6035, 0.5975], ["Hf", 0.6945, 0.5184, 0.7878], ["B", 0.8363, 0.7582, 0.5704], ["B", 0.2941, 0.5229, 0.6975], ["O", 0.8708, 0.5532, 0.8138], ["O", 0.6424, 0.5443, 0.8489], ["O", 0.7332, 0.7336, 0.5058], ["O", 0.352, 0.7474, 0.7202], ["O", 0.325, 0.4881, 0.5204], ["O", 0.9796, 0.2424, 0.9379], ["O", 0.8752, 0.3613, 0.4715], ["O", 0.5341, 0.8802, 0.5512], ["O", 0.6573, 0.7951, 0.6528], ["O", 0.7252, 0.182, 0.9287], ["O", 0.5588, 0.6701, 0.9735], ["B", 0.097, 0.8973, 0.7193], ["O", 0.1518, 0.7858, 0.7278], ["B", 0.4511, 0.8037, 0.545], ["O", 0.7611, 0.2706, 0.5322], ["O", 0.4144, 0.069, 0.6487], ["O", 0.2131, 0.6085, 0.7025], ["O", 0.0424, 0.7125, 0.9663], ["O", 0.5925, 0.5452, 0.4809], ["O", 0.3906, 0.8271, 0.9837], ["O", 0.1418, 0.3882, 0.9581], ["B", 0.2424, 0.599, 0.804], ["O", 0.6162, 0.3555, 0.797], ["O", 0.3426, 0.9004, 0.4635], ["O", 0.7769, 0.4345, 0.7451], ["O", 0.0918, 0.3083, 0.7999], ["O", 0.1319, 0.4607, 0.862], ["B", 0.4069, 0.4136, 0.51], ["O", 0.9265, 0.4498, 0.9003], ["O", 0.8273, 0.2932, 0.6829], ["O", 0.2315, 0.2662, 0.879], ["O", 0.2898, 0.1811, 0.7004], ["O", 0.4855, 0.3726, 0.5371], ["O", 0.3166, 0.2685, 0.7777], ["O", 0.3353, 0.8242, 0.5496], ["O", 0.5181, 0.6057, 0.6674], ["O", 0.5885, 0.1577, 0.9794], ["O", 0.7389, 0.3121, 0.6159], ["Hf", 0.5414, 0.9734, 0.7816], ["O", 0.7771, 0.5575, 0.9335], ["B", 0.2599, 0.9758, 0.8027], ["O", 0.485, 0.4624, 0.9156], ["O", 0.3793, 0.5174, 0.7269], ["O", 0.0457, 0.0385, 0.582], ["Hf", 0.5345, 0.0466, 0.5431], ["B", 0.7597, 0.799, 0.6708], ["Hf", 0.725, 0.2102, 0.8086], ["O", 0.6279, 0.1719, 0.5683], ["O", 0.9898, 0.5159, 0.504], ["O", 0.5791, 0.5445, 0.5913], ["O", 0.0389, 0.2032, 0.7163], ["O", 0.6307, 0.1685, 0.6762], ["O", 0.7081, 0.8497, 0.8853], ["O", 0.7827, 0.879, 0.7003], ["B", 0.3547, 0.0703, 0.6141], ["O", 0.4242, 0.3763, 0.833], ["O", 0.2974, 0.5958, 0.9496], ["O", 0.6858, 0.6314, 0.7336], ["O", 0.7432, 0.7061, 0.8067], ["O", 0.2212, 0.7222, 0.4902], ["B", 0.3238, 0.1524, 0.7741], ["O", 0.9441, 0.7386, 0.8245], ["O", 0.179, 0.8952, 0.8122], ["B", 0.6007, 0.1717, 0.9355], ["O", 0.9593, 0.1478, 0.5095], ["B", 0.8673, 0.8916, 0.9501], ["O", 0.0529, 0.8487, 0.5354], ["B", 0.8666, 0.6712, 0.8006], ["Hf", 0.9198, 0.3101, 0.733], ["Hf", 0.6735, 0.6338, 0.6326], ["O", 0.5309, 0.3578, 0.6276], ["B", 0.8647, 0.4825, 0.9353], ["O", 0.0497, 0.2308, 0.633], ["B", 0.0586, 0.2779, 0.5936], ["O", 0.7439, 0.6915, 0.5819], ["O", 0.5442, 0.839, 0.8283], ["Hf", 0.5648, 0.4008, 0.865], ["O", 0.1229, 0.0112, 0.4786], ["O", 0.5432, 0.2789, 0.9203], ["B", 0.2446, 0.7145, 0.7149], ["O", 0.1352, 0.9707, 0.6926], ["O", 0.1332, 0.6776, 0.5619], ["O", 0.8123, 0.1221, 0.8569], ["O", 0.7173, 0.9541, 0.7722], ["O", 0.9366, 0.7011, 0.5654]]}, "structure_after_r2scan": {"lattice_angstrom": [[11.782, 0.0, 0.0], [0.0, 11.782, 0.0], [0.0, 0.0, 33.149]], "sites_fractional": [["Ga", 0.0103, 0.9695, 0.4413], ["In", 0.2892, 0.2881, 0.4351], ["Ga", 0.974, 0.4721, 0.4499], ["In", 0.284, 0.7415, 0.4314], ["Ga", 0.4588, 0.9901, 0.4431], ["In", 0.8174, 0.1852, 0.4707], ["Ga", 0.5336, 0.4607, 0.4394], ["In", 0.7837, 0.7889, 0.4514], ["As", 0.1135, 0.3846, 0.4007], ["As", 0.3851, 0.1285, 0.3947], ["As", 0.1187, 0.8498, 0.3952], ["As", 0.4142, 0.6036, 0.3969], ["As", 0.6462, 0.3331, 0.4009], ["As", 0.8991, 0.1119, 0.4021], ["As", 0.6122, 0.8757, 0.4065], ["As", 0.8804, 0.6263, 0.4057], ["Ga", 0.0033, 0.2524, 0.3568], ["In", 0.2443, 0.9975, 0.3553], ["Ga", 0.9912, 0.7367, 0.3546], ["In", 0.2511, 0.5041, 0.355], ["Ga", 0.5088, 0.2539, 0.3542], ["In", 0.7455, 0.9985, 0.3582], ["Ga", 0.5084, 0.752, 0.3558], ["In", 0.7456, 0.4953, 0.359], ["As", 0.1151, 0.125, 0.311], ["As", 0.385, 0.375, 0.311], ["As", 0.1151, 0.625, 0.311], ["As", 0.385, 0.875, 0.311], ["As", 0.6151, 0.125, 0.311], ["As", 0.885, 0.375, 0.311], ["As", 0.6151, 0.625, 0.311], ["As", 0.885, 0.875, 0.311], ["Ga", 0.0, 0.0, 0.2666], ["In", 0.25, 0.25, 0.2666], ["Ga", 0.0, 0.5, 0.2666], ["In", 0.25, 0.75, 0.2666], ["Ga", 0.5, 0.0, 0.2666], ["In", 0.75, 0.25, 0.2666], ["Ga", 0.5, 0.5, 0.2666], ["In", 0.75, 0.75, 0.2666], ["As", 0.1151, 0.375, 0.2221], ["As", 0.385, 0.125, 0.2221], ["As", 0.1151, 0.875, 0.2221], ["As", 0.385, 0.625, 0.2221], ["As", 0.6151, 0.375, 0.2221], ["As", 0.885, 0.125, 0.2221], ["As", 0.6151, 0.875, 0.2221], ["As", 0.885, 0.625, 0.2221], ["Ga", 0.0, 0.25, 0.1777], ["In", 0.25, 0.0, 0.1777], ["Ga", 0.0, 0.75, 0.1777], ["In", 0.25, 0.5, 0.1777], ["Ga", 0.5, 0.25, 0.1777], ["In", 0.75, 0.0, 0.1777], ["Ga", 0.5, 0.75, 0.1777], ["In", 0.75, 0.5, 0.1777], ["As", 0.1151, 0.125, 0.1333], ["As", 0.385, 0.375, 0.1333], ["As", 0.1151, 0.625, 0.1333], ["As", 0.385, 0.875, 0.1333], ["As", 0.6151, 0.125, 0.1333], ["As", 0.885, 0.375, 0.1333], ["As", 0.6151, 0.625, 0.1333], ["As", 0.885, 0.875, 0.1333], ["Ga", 0.9917, 0.0124, 0.0867], ["In", 0.2401, 0.2555, 0.0886], ["Ga", 0.9934, 0.5038, 0.0889], ["In", 0.2504, 0.7455, 0.0896], ["Ga", 0.4997, 0.002, 0.0904], ["In", 0.7556, 0.2512, 0.0854], ["Ga", 0.5026, 0.4976, 0.09], ["In", 0.7472, 0.7555, 0.0895], ["As", 0.1189, 0.3948, 0.0438], ["As", 0.3775, 0.1224, 0.0454], ["As", 0.1124, 0.8762, 0.0457], ["As", 0.3808, 0.6108, 0.0471], ["As", 0.6228, 0.3918, 0.0413], ["As", 0.8977, 0.1457, 0.0367], ["As", 0.6236, 0.8947, 0.0448], ["As", 0.8623, 0.618, 0.0439], ["Ga", 0.0111, 0.3322, 0.984], ["In", 0.2892, 0.9492, 0.0064], ["Ga", 0.9754, 0.7574, 0.0095], ["In", 0.2755, 0.4768, 0.9896], ["Ga", 0.5044, 0.2486, 0.0085], ["In", 0.7422, 0.0355, 0.996], ["Ga", 0.5044, 0.7509, 0.0156], ["In", 0.7029, 0.5563, 0.9873], ["Hf", 0.9126, 0.9792, 0.5383], ["O", 0.2327, 0.053, 0.6165], ["Hf", 0.0191, 0.5729, 0.8537], ["O", 0.9941, 0.2665, 0.8579], ["O", 0.8601, 0.0641, 0.6641], ["O", 0.0533, 0.6833, 0.894], ["O", 0.568, 0.7969, 0.7495], ["O", 0.8912, 0.4279, 0.9691], ["Hf", 0.1286, 0.1474, 0.5169], ["Hf", 0.6447, 0.6106, 0.5286], ["O", 0.8371, 0.6925, 0.6656], ["B", 0.0013, 0.2791, 0.8168], ["Hf", 0.4832, 0.1394, 0.6993], ["Hf", 0.1083, 0.3367, 0.9015], ["Hf", 0.8943, 0.3955, 0.5306], ["O", 0.4928, 0.0662, 0.4891], ["O", 0.3233, 0.8152, 0.8973], ["Hf", 0.5067, 0.6479, 0.7258], ["B", 0.048, 0.7354, 0.5532], ["Hf", 0.0756, 0.7888, 0.7863], ["O", 0.5761, 0.0044, 0.7182], ["O", 0.8963, 0.9178, 0.4765], ["Hf", 0.6446, 0.7182, 0.8567], ["O", 0.3323, 0.6763, 0.8091], ["O", 0.8328, 0.108, 0.5775], ["O", 0.7454, 0.4918, 0.6644], ["O", 0.0211, 0.8995, 0.7451], ["O", 0.733, 0.3149, 0.8608], ["B", 0.4837, 0.3565, 0.9357], ["O", 0.2818, 0.4869, 0.7935], ["O", 0.4157, 0.0594, 0.5795], ["O", 0.8985, 0.6818, 0.7559], ["Hf", 0.8568, 0.5552, 0.7075], ["B", 0.1645, 0.0297, 0.5825], ["O", 0.381, 0.94, 0.8064], ["Hf", 0.7054, 0.01, 0.8845], ["O", 0.3121, 0.4457, 0.6647], ["O", 0.835, 0.8618, 0.5692], ["O", 0.479, 0.6812, 0.532], ["O", 0.1557, 0.2429, 0.5678], ["O", 0.4223, 0.374, 0.4678], ["B", 0.0143, 0.7396, 0.9274], ["O", 0.423, 0.3437, 0.9709], ["O", 0.9468, 0.8358, 0.9209], ["O", 0.2454, 0.074, 0.7808], ["Hf", 0.2951, 0.6311, 0.5417], ["O", 0.9012, 0.2749, 0.7955], ["Hf", 0.1599, 0.1234, 0.6795], ["Hf", 0.2205, 0.8788, 0.5073], ["Hf", 0.7388, 0.7905, 0.7517], ["O", 0.5396, 0.5407, 0.7738], ["O", 0.8703, 0.8607, 0.9882], ["O", 0.5272, 0.3074, 0.7163], ["B", 0.7455, 0.1465, 0.5499], ["Hf", 0.4591, 0.3849, 0.7667], ["Hf", 0.2507, 0.3405, 0.824], ["O", 0.1386, 0.6292, 0.8047], ["O", 0.9709, 0.3177, 0.5816], ["Hf", 0.8835, 0.194, 0.6285], ["O", 0.7381, 0.0577, 0.5186], ["Hf", 0.4401, 0.4948, 0.6275], ["Hf", 0.6726, 0.3279, 0.669], ["Hf", 0.7471, 0.046, 0.7078], ["O", 0.4426, 0.1075, 0.7602], ["O", 0.7769, 0.1674, 0.7493], ["O", 0.6254, 0.0755, 0.8226], ["O", 0.2231, 0.0175, 0.5464], ["O", 0.2035, 0.251, 0.4847], ["O", 0.7469, 0.4674, 0.5447], ["O", 0.9852, 0.452, 0.7127], ["Hf", 0.3876, 0.7969, 0.8443], ["Hf", 0.4083, 0.7096, 0.935], ["Hf", 0.6335, 0.3457, 0.5701], ["O", 0.4931, 0.6909, 0.8808], ["O", 0.5701, 0.0607, 0.9122], ["O", 0.8055, 0.9758, 0.9371], ["Hf", 0.8525, 0.2397, 0.8955], ["O", 0.3473, 0.5919, 0.5962], ["Hf", 0.7052, 0.5094, 0.7871], ["B", 0.843, 0.7473, 0.5699], ["B", 0.3029, 0.5123, 0.6972], ["O", 0.8819, 0.5461, 0.8132], ["O", 0.6474, 0.536, 0.8471], ["O", 0.7402, 0.722, 0.5043], ["O", 0.3609, 0.7386, 0.7175], ["O", 0.3301, 0.4794, 0.519], ["O", 0.9869, 0.2423, 0.9359], ["O", 0.8781, 0.354, 0.4703], ["O", 0.5439, 0.8678, 0.5474], ["O", 0.6676, 0.7872, 0.6505], ["O", 0.7282, 0.1737, 0.9269], ["O", 0.5634, 0.6706, 0.971], ["B", 0.1059, 0.8858, 0.7178], ["O", 0.1609, 0.7767, 0.7264], ["B", 0.459, 0.7927, 0.5424], ["O", 0.767, 0.2585, 0.5306], ["O", 0.401, 0.0991, 0.6494], ["O", 0.2222, 0.5982, 0.7018], ["O", 0.0399, 0.6983, 0.9641], ["O", 0.6006, 0.5371, 0.4791], ["O", 0.3943, 0.8271, 0.9819], ["O", 0.1516, 0.3852, 0.9559], ["B", 0.2532, 0.5944, 0.8023], ["O", 0.6288, 0.346, 0.7954], ["O", 0.3432, 0.8937, 0.4613], ["O", 0.7892, 0.4273, 0.7436], ["O", 0.0982, 0.3009, 0.7971], ["O", 0.1431, 0.4572, 0.8587], ["B", 0.4136, 0.4062, 0.5091], ["O", 0.9452, 0.4638, 0.8995], ["O", 0.8412, 0.2838, 0.6814], ["O", 0.2346, 0.26, 0.8761], ["O", 0.2958, 0.153, 0.7151], ["O", 0.4936, 0.367, 0.536], ["O", 0.3248, 0.2668, 0.7737], ["O", 0.3439, 0.8153, 0.5473], ["O", 0.5266, 0.5973, 0.6663], ["O", 0.5916, 0.1487, 0.9778], ["O", 0.7503, 0.3017, 0.6146], ["Hf", 0.5479, 0.9693, 0.7796], ["O", 0.7833, 0.5564, 0.9309], ["B", 0.2702, 0.9739, 0.7981], ["O", 0.4937, 0.4534, 0.9138], ["O", 0.3893, 0.5074, 0.7259], ["O", 0.0498, 0.0303, 0.5802], ["Hf", 0.5455, 0.0348, 0.5419], ["B", 0.7691, 0.7889, 0.6694], ["Hf", 0.7366, 0.2013, 0.8074], ["O", 0.6317, 0.1651, 0.5681], ["O", 0.9944, 0.5037, 0.5038], ["O", 0.5867, 0.5357, 0.5907], ["O", 0.0489, 0.1906, 0.7141], ["O", 0.646, 0.1583, 0.675], ["O", 0.7165, 0.8424, 0.8833], ["O", 0.7919, 0.8669, 0.6992], ["B", 0.3559, 0.0696, 0.6134], ["O", 0.4353, 0.366, 0.8312], ["O", 0.3039, 0.5943, 0.9462], ["O", 0.6946, 0.6233, 0.7314], ["O", 0.7513, 0.697, 0.8056], ["O", 0.2253, 0.7134, 0.4892], ["B", 0.323, 0.1488, 0.7589], ["O", 0.9515, 0.7333, 0.8229], ["O", 0.1902, 0.8921, 0.8097], ["B", 0.6039, 0.161, 0.9342], ["O", 0.9624, 0.1386, 0.5083], ["B", 0.8758, 0.8868, 0.9482], ["O", 0.0557, 0.8412, 0.534], ["B", 0.8759, 0.6625, 0.7996], ["Hf", 0.9309, 0.3019, 0.7319], ["Hf", 0.6817, 0.624, 0.632], ["O", 0.5426, 0.3495, 0.6273], ["B", 0.8756, 0.4863, 0.9335], ["O", 0.0639, 0.2188, 0.6329], ["B", 0.0716, 0.2644, 0.5933], ["O", 0.7513, 0.6796, 0.5807], ["O", 0.554, 0.8323, 0.8257], ["Hf", 0.5739, 0.3907, 0.8642], ["O", 0.128, 0.0028, 0.4774], ["O", 0.5473, 0.2678, 0.9181], ["B", 0.2534, 0.7046, 0.7139], ["O", 0.1423, 0.9593, 0.6901], ["O", 0.1421, 0.6749, 0.5616], ["O", 0.8241, 0.1127, 0.8557], ["O", 0.7273, 0.9477, 0.7692], ["O", 0.9442, 0.6918, 0.565]]}, "definitions": "The barrier for holes is the channel's valence edge less the insulator's, and that for electrons is the insulator's conduction edge less the channel's. By our own rule, the glass's valence edge passes over one filled level for every 20 anions, which in oxides usually puts it 0.2 to 0.7 eV under the highest, and with nitrogen can put it further. Its conduction edge passes over up to as many empty levels that are spread over fewer than ten atoms.", "run_times": ["r²SCAN and HSE06 on the channel's crystal in our DFT code (8 atoms): 279 s on 16 vCPUs (AMD EPYC).", "melt, quench and vibrations of the glass with PET-MAD, 6 runs (112 atoms): 1,293 to 2,456 s each on 4 vCPUs (AMD EPYC, Intel Xeon).", "r²SCAN relaxation of the glass in our DFT code, 6 runs (112 atoms): 254 to 1,064 s each on 16 vCPUs (AMD EPYC, Intel Xeon).", "levels of the glass in our DFT code, once with HSE06 and twice with dielectric-dependent PBE0, 6 runs (112 atoms): 406 to 943 s each on 16 vCPUs (AMD EPYC, Intel Xeon).", "melt and quench of the insulator on the channel with PET-MAD, 10 runs (254 atoms): 772 to 2,108 s each on 16 vCPUs (AMD EPYC, Intel Xeon).", "r²SCAN relaxation of the stack in our DFT code, 10 runs (254 atoms): 382 to 795 s each on 16 vCPUs (Intel Xeon)."]}